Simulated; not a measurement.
{"formula": "AgAsSe2", "space_group": "R-3m", "property": "the band gap as a Kohn–Sham gap plus an explicit derivative discontinuity", "method": {"name": "the GLLB-SC potential, starting from the crystal as relaxed in r²SCAN", "program": "GPAW 26.7.0", "run_in": "GLLB-SC", "in_general": "Kuisma and colleagues' potential (2010) models exact exchange, and jumps when an electron is added. It runs self-consistently on the ground state's structure, in any antiferromagnetic order, without spin–orbit coupling. Against measured gaps (Tran and Blaha's list, 2017), at measured cells, ours err by 0.35 eV without bias for 29 common s–p semiconductors. They average 0.8 eV too high for 19 wide-gap insulators, and 0.9 too low for four copper(I) compounds. GPAW gives the levels and the discontinuity, and our own scripts find the band edges. Any check in JDFTx uses pseudopotentials from an atomic solver of our own, since it can't read GPAW's files."}, "values": {"band_gap_in_GLLB-SC_in_eV": 0.15, "excess_of_the_least_direct_gap_over_the_band_gap_in_GLLB-SC_in_eV": 0.77}, "structure": {"cell": {"a": 3.892, "c": 19.619}, "sites": [["Ag", "3a", 0, 0, 0], ["As", "3b", 0, 0, 0.5], ["Se", "6c", 0, 0, 0.2454]], "relaxed_in": "r²SCAN", "starting_structure": "a measured one from the Crystallography Open Database"}, "notes_on_the_results": {"notes": ["Band gap in GLLB-SC, by GPAW, on the structure that r²SCAN gave: 0.15 eV, indirect, from a point near k = (0.21, 0.21, 0) to a point near k = (0.24, 0.24, 1.5). The least direct gap is 0.92 eV, at a point near k = (0, 0.18, 0.2). Here k is in the reciprocal axes of the conventional cell.", "The Kohn–Sham levels lie 0.10 eV apart, and the derivative discontinuity raises the empty ones by 0.05 eV.", "Band gap in r²SCAN itself, by our DFT code in the ground state: 0.11 eV, indirect, from a point near k = (0.21, 0.21, 0) to a point near k = (0, 0.18, 0.35)."]}, "run_times": {"this_calculation": ["GPAW, GLLB-SC ground state and band-edge search (4 atoms, 256 k-points): 84 s on 16 vCPUs (AMD EPYC)."]}}